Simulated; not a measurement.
{"formula": "ScZrFeCu", "space_group": "F-43m", "property": "optical response and colour of a metal", "method": {"name": "r²SCAN", "program": "dft", "known_error": "In our tests on 21 metals, its reflectance near 633 nm missed the measured one by 4 percentage points in the median, but by 19 to 28 in copper, TiN and AuAl₂, and in an earlier test by 38 in VN."}, "notes": ["The spectrum is that of independent particles, without local fields or spin–orbit coupling. The free electrons' damping isn't calculated, but taken as 0.1 eV. The transitions between bands are smeared by 0.1 eV, and their lifetimes, which would smooth peaks and dips, are left out.", "A reflectance is a flat surface's at normal incidence, and the colour is that of its mirror reflection in daylight. They and ε are means over polarisations. The film is free-standing and has that mean ε, and the sunlight is AM1.5G. The sphere is far smaller than the wavelength, and a value for a range is a mean over photon energy. The dip is the lowest clear local minimum from 390 to 750 nm, and its place is only rough.", "r²SCAN puts the filled d bands of Cu too high, so any transitions from them begin too low, in a true metal by some tenths of an eV. These are the figures of the magnetic order that is given, and can change much with that order. The plasma energy and colour can be far off if the moments are false.", "The lowest plasmon is taken as the first energy at which ε₁ rises through zero with an ε₂ under 2, or under 5 if that zero is sharp. The strongest peak of energy loss can lie far higher. Over 8 eV ε₁ often grazes zero, so the plasmon can be many eV wide, and another zero could have counted. Its energy hasn't been tested against measurement.", "The remaining notes are on the crystal's structure and ground state.", "r²SCAN puts the magnetic metals Cr, Fe and Co too low in energy beside many of their compounds, so one that has been made can seem unstable, most of all where that element is among its competing phases.", "r²SCAN can give a metal moments that are too large, or that the real one lacks, and can choose the wrong order."], "values": {"unscreened_plasma_energy_of_free_electrons_eV": 4.83, "lowest_plasmon_eV": 13.92, "interband_onset_eV": null, "reflectance_percent": {"450 nm": 41, "550 nm": 46, "633 nm": 55, "650 nm": 56}, "permittivity_at_633_nm": {"ε1": -4.3, "ε2": 15}, "dip_in_reflectance": {"wavelength_nm": 440, "reflectance_percent": 40}, "interband_ε2": {"0.5 eV": 75, "0.75 eV": 31, "1 eV": 22, "1.25 eV": 24, "1.5 eV": 20, "2 eV": 14, "3 eV": 13, "5 eV": 6.8}, "plasmonic_quality_−ε1/ε2_at_633_nm": 0.29, "colour_CIELAB": {"L*": 74, "a*": 6, "b*": 6, "C*": 9}, "sunlight_absorbed_by_an_opaque_piece_percent": 42, "daylight_through_a_10_nm_film_percent": 35, "absorption_of_a_small_sphere_in_water_um2_per_um3": {"400 to 700 nm": 19, "700 to 1350 nm": 6.4}, "mean_interband_ε2_from_800_to_2500_nm": 30}, "structure": {"cell": {"a": 6.428}, "sites": [["Sc", "4a", 0, 0, 0], ["Zr", "4b", 0.5, 0.5, 0.5], ["Fe", "4c", 0.25, 0.25, 0.25], ["Cu", "4d", 0.75, 0.75, 0.75]], "relaxed_in": "r²SCAN", "starting_structure": "a calculated one from the Alexandria database"}, "ground_state": {"method": "r²SCAN", "program": "dft", "energy_above_hull_meV_per_atom": 143, "magnetic_order": "ferromagnetic"}, "notes_on_the_results": {"notes": ["The mean ε₁ first rises through zero at 2.31 eV, but with an ε₂ of 11 that is too damped to count as a plasmon. The lowest zero that is sharp, or has little loss, is the plasmon at 13.92 eV.", "The mean ε₂ of the transitions between bands is already over 1 at 0.3 eV, the lowest energy that is looked at, so no onset is given. A clear window, in which it stays under 1 just above the plasmon, is looked for only where the plasmon lies under 5 eV.", "The absorption of a small sphere of it in water has no strong, clear peak between 0.5 and 5 eV, but rises to 79 μm² per μm³ by 5 eV. The sphere's plasmon needs ε₁ near −3.5 and a small ε₂."]}, "run_times": {"this_property": ["r²SCAN single point with independent-particle optics (4 atoms, 3,456 k-points, 66 bands, k·p interpolation between the k-points, spin-polarised): 2.3 min on 4 vCPUs (Intel Xeon)."]}}